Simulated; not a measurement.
{"formula": "ScMoO4Cl", "space_group": "C2/m", "property": "orbital make-up of the electronic states", "method": {"name": "r²SCAN, with Löwdin's projections of the states", "program": "our DFT code", "known_error": "In our tests on 61 crystals, our DFT code and VASP agreed within 0.05 eV on a centre and 1 point on a share nine times in ten, but another choice of orbitals often changes a share by 10 to 60% of itself, and typically moves a centre by 0.1 eV, or by 0.3 for an early metal's d and 0.7 for a metal's p."}, "notes": ["Our DFT code projects the states on free atoms' orbitals, made orthogonal by Löwdin's method, and our own script averages over energy, so counts and shares are approximate.", "A shell's centre is the mean energy of the middle 80% of its filled states, over all its element's atoms, and its marks are the means around their 10% and 90% points. Its count includes its share of the bonds, so a formally empty shell has one too.", "What a shell has below the lowest energy that is counted, as in the 2s bands of N, O and F, is left out, so its count can be short.", "Energies are from the valence-band top, and states are counted down to −12 eV. A shell may have gaps between its marks, so its centre is a mean and needn't be a level. Weight in a distant band can pull a mark far out, and the centre too.", "The shares of the highest filled and the lowest empty state are means over any states that are degenerate with them. Those within 0.3 eV can differ, since a flatter band nearby can outweigh that state.", "The rest of the states lies in shells that aren't named, such as most elements' outer s, or in no orbital, as between the atoms. Most metals' empty p shells aren't projected on, so their neighbours' counts and shares take in part of that weight.", "The d shell of Sc is wide enough to take in part of the neighbours' states, so its weight in the filled states can be too high.", "The remaining notes are on the crystal's structure and ground state.", "In a wide-gap oxide of Ti, V, Nb, Ta, Mo or W, the gap in r²SCAN is typically 0 to 15% below the measured edge of absorption, by our tests."], "structure": {"cell": {"a": 9.37, "b": 6.986, "c": 9.348, "beta": 120.01}, "sites": [["Sc", "4i", 0.1805, 0, 0.2179], ["Mo", "4i", 0.3696, 0, 0.6764], ["O", "4i", 0.2276, 0, 0.462], ["O", "4i", 0.4286, 0, 0.2938], ["O", "8j", 0.1627, 0.2949, 0.2343], ["Cl", "4i", 0.1314, 0, 0.9268]], "relaxed_in": "r²SCAN", "starting_structure": "a calculated one from the Alexandria database"}, "values": {"filled_shells": {"Sc 3d": {"electrons_per_atom": 1.1, "centre_eV": -2.48, "lower_mark_eV": -4.4, "upper_mark_eV": -0.9}, "Mo 4d": {"electrons_per_atom": 3.4, "centre_eV": -4.02, "lower_mark_eV": -4.6, "upper_mark_eV": -3.1}, "O 2p": {"electrons_per_atom": 4.8, "centre_eV": -2.33, "lower_mark_eV": -4.4, "upper_mark_eV": -0.7}, "Cl 3p": {"electrons_per_atom": 5.5, "centre_eV": -0.91, "lower_mark_eV": -2.1, "upper_mark_eV": -0.1}}, "shares_within_0.3_eV_of_the_valence_band_top_percent": {"Cl 3p": 74, "O 2p": 23, "Sc 3d": 2, "Mo 4d": 1, "the rest": 1}, "shares_within_0.3_eV_of_the_conduction_band_bottom_percent": {"Mo 4d": 45, "Sc 3d": 31, "O 2p": 20, "Cl 3p": 1, "the rest": 3}, "shares_of_the_highest_filled_state_percent": {"Cl 3p": 77, "O 2p": 22, "Sc 3d": 1, "the rest": 1}, "shares_of_the_lowest_empty_state_percent": {"Mo 4d": 45, "Sc 3d": 35, "O 2p": 17, "the rest": 2}}, "ground_state": {"method": "r²SCAN", "program": "our DFT code", "energy_above_hull_meV_per_atom": 0, "magnetic_order": "none"}, "run_times": {"this_property": ["Our DFT code, r²SCAN single point with density of states (14 atoms, 5×5×5 k-mesh, 11×11×11 k-mesh for the density of states): 60 s on 16 vCPUs (Intel Xeon)."]}}